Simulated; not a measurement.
{"material": "amorphous Ge₂₅Sb₁₄Se₅₅Te₆", "nominal_atomic_percent": {"Ge": 25.0, "Sb": 14.0, "Se": 55.0, "Te": 6.0}, "how_its_cells_were_made": "A learned potential (a NEP) cooled 6 melts of about 100 atoms (starting temperature 1200 K) at 0.7 K/ps, under 0.3 GPa, and another, PET-MAD, annealed them. VASP, in r²SCAN+rVV10 without spin, then relaxed each glass's atoms and volume at 0 K. The melts were cooled under a load, which was chosen to bring six trial glasses near their measured densities. So fast a quench leaves more disorder than a real glass has, and the composition may really crystallise or unmix.", "cell": "Number 3 of 6. One cell's values scatter about the glass's.", "atoms_in_the_cell": {"Ge": 25, "Sb": 14, "Se": 55, "Te": 6}, "structure": {"method": "A learned potential's quench, last relaxed in r²SCAN+rVV10 by our DFT code.", "cubic_cell_side_angstrom": 14.454, "positions_angstrom": {"Ge": [[12.91, 3.87, 10.57], [9.51, 5.75, 2.32], [0.26, 11.03, 8.74], [5.18, 6.91, 14.32], [12.9, 7.46, 9.99], [5.97, 1.52, 5.0], [2.94, 2.62, 3.38], [13.62, 4.81, 6.56], [11.33, 3.86, 4.02], [5.32, 11.17, 10.87], [8.31, 13.17, 9.66], [14.05, 11.6, 12.58], [10.39, 14.14, 0.66], [8.87, 7.13, 13.14], [3.52, 5.6, 11.99], [11.5, 13.64, 10.35], [1.95, 5.74, 1.83], [9.22, 9.56, 3.02], [8.6, 10.52, 13.7], [14.18, 11.7, 4.39], [4.17, 6.82, 2.18], [2.41, 9.4, 4.4], [0.16, 6.09, 12.91], [3.35, 13.57, 4.06], [11.94, 11.32, 1.13]], "Sb": [[9.33, 3.72, 11.67], [0.32, 14.29, 0.76], [8.38, 1.59, 7.44], [12.4, 9.03, 6.53], [3.51, 10.58, 8.03], [5.84, 8.83, 5.45], [3.23, 12.23, 0.38], [2.62, 4.22, 5.53], [3.28, 3.14, 9.07], [9.21, 7.72, 6.22], [13.2, 0.71, 8.78], [1.99, 13.77, 11.2], [6.51, 1.01, 11.67], [13.4, 2.49, 0.86]], "Se": [[6.93, 7.48, 7.4], [8.02, 7.48, 2.96], [0.14, 6.82, 0.71], [10.45, 8.8, 13.54], [5.33, 4.77, 13.29], [3.3, 7.71, 13.07], [9.03, 3.69, 3.36], [4.38, 9.15, 10.07], [0.11, 9.25, 3.98], [6.82, 8.36, 13.3], [3.34, 8.19, 6.25], [3.76, 2.02, 11.22], [13.09, 11.6, 6.76], [8.96, 5.21, 0.07], [9.08, 6.22, 10.96], [8.11, 0.52, 5.03], [10.89, 3.11, 9.62], [12.47, 5.0, 12.63], [11.15, 1.7, 14.15], [0.46, 7.9, 11.47], [1.79, 11.18, 11.84], [14.34, 8.37, 8.08], [8.88, 10.18, 5.29], [11.55, 9.42, 2.53], [3.87, 5.61, 9.63], [7.56, 10.96, 10.08], [6.65, 14.43, 8.55], [2.16, 11.76, 5.22], [10.77, 12.17, 13.67], [13.98, 5.34, 9.08], [10.21, 13.01, 8.3], [11.79, 5.95, 2.94], [0.63, 2.82, 6.58], [5.2, 2.04, 2.83], [13.99, 10.5, 0.24], [3.8, 9.22, 2.49], [11.32, 3.82, 6.37], [4.25, 0.17, 5.97], [5.1, 5.78, 3.97], [13.84, 13.97, 12.67], [11.81, 13.31, 2.42], [10.51, 8.73, 8.27], [9.0, 14.34, 11.62], [8.06, 11.06, 1.69], [1.55, 0.56, 3.49], [1.6, 4.28, 12.49], [5.63, 11.14, 6.66], [0.01, 2.08, 10.58], [2.76, 0.27, 14.28], [7.2, 3.17, 10.36], [0.91, 13.7, 8.71], [12.86, 2.14, 3.38], [4.14, 12.84, 9.61], [2.22, 3.43, 1.25], [4.83, 12.64, 2.5]], "Te": [[12.52, 11.03, 10.52], [5.65, 12.04, 13.34], [0.82, 5.87, 4.17], [6.27, 3.39, 6.76], [7.22, 2.1, 14.23], [7.83, 14.25, 1.12]]}}, "density": {"method": "The volume that VASP's r²SCAN+rVV10 gave after the learned potential's quench.", "known_error": "It was about 4% under the measured density in 32 chalcogenide glasses and films.", "g_per_cm3": 4.75}, "thermal_conductivity": {"method": "Calculated by the harmonic theory of Allen and Feldman, in r²SCAN+rVV10 without spin, by our plane-wave PAW DFT code. That relaxed the cell's atoms again at its volume, to 0.003 eV/Å, and found its force constants by perturbation theory, at 300 eV and Γ. They were interpolated to 4×4×4 wavevectors. The long-ranged forces of the Born charges are left out in this cell, and the levels there are smeared by 0.05 eV. A mode's diffusivity sums its couplings to the others by the heat flux, and we gave that sum's delta function a Gaussian's standard deviation of 0.37 meV, which is four spacings of the lower half of the modes. The modes have Bose–Einstein statistics, and the structure is frozen at every temperature. Anharmonicity, the long free paths of sound waves, any electrons' heat and a film's interfaces are left out.", "known_error": "It usually reads low, and it failed its check on changes. For about 35 chalcogenide glasses and films at room temperature, it gave a median of about 0.75 of the measured value, and 0.6 to 1.15 for eight in ten. Most bulk selenides read about 0.7, as did Ge₂Sb₂Te₅, the best-measured film, while one laboratory's films and two Te-rich glasses mostly read high. It followed the changes among bulk Ge–Ga–Se glasses, but among like tellurides it did worse than assuming none. Other temperatures are unchecked, and many such glasses soften or crystallise below 600 K.", "at_300_k_w_per_m_k": 0.149, "along_x_y_and_z_at_300_k_w_per_m_k": [0.151, 0.146, 0.149], "by_temperature_w_per_m_k": {"100 K": 0.136, "150 K": 0.143, "200 K": 0.146, "250 K": 0.148, "300 K": 0.149, "400 K": 0.149, "500 K": 0.15, "600 K": 0.15}, "notes_on_the_results": {"cautions": ["Its response to a field was very uneven, or off by over 10% by the program's estimate, so it was run again without the field."]}}, "run_times": ["r²SCAN+rVV10 relaxation, perturbation theory with a field and Allen–Feldman sums in our DFT code (100 atoms): 1,093 s on 16 vCPUs (AMD EPYC).", "r²SCAN+rVV10 relaxation, perturbation theory and Allen–Feldman sums in our DFT code (100 atoms): 1,086 s on 16 vCPUs (AMD EPYC)."]}